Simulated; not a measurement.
{"formula": "Mg5Al9", "space_group": "R-3m", "property": "optical response and colour of a metal", "method": {"name": "r²SCAN", "program": "dft", "known_error": "In our tests on 21 metals, its reflectance near 633 nm missed the measured one by 4 percentage points in the median, but by 19 to 28 in copper, TiN and AuAl₂, and in an earlier test by 38 in VN."}, "notes": ["The spectrum is that of independent particles, without local fields or spin–orbit coupling. The free electrons' damping isn't calculated, but taken as 0.1 eV. The transitions between bands are smeared by 0.1 eV, and their lifetimes, which would smooth peaks and dips, are left out.", "A reflectance is a flat surface's at normal incidence, and the colour is that of its mirror reflection in daylight. They and ε are means over polarisations. The film is free-standing and has that mean ε, and the sunlight is AM1.5G. The sphere is far smaller than the wavelength, and a value for a range is a mean over photon energy.", "The lowest plasmon is taken as the first energy at which ε₁ rises through zero with an ε₂ under 2, or under 5 if that zero is sharp. The strongest peak of energy loss can lie far higher. Over 8 eV ε₁ often grazes zero, so the plasmon can be many eV wide, and another zero could have counted. Its energy hasn't been tested against measurement."], "structure": {"cell": {"a": 5.349, "c": 32.26}, "sites": [["Mg", "3a", 0, 0, 0], ["Mg", "6c", 0, 0, 0.1827], ["Mg", "6c", 0, 0, 0.2779], ["Al", "3b", 0, 0, 0.5], ["Al", "6c", 0, 0, 0.3627], ["Al", "18h", 0.1636, 0.8364, 0.0979]], "relaxed_in": "r²SCAN", "starting_structure": "a guess, made by putting other elements into another crystal's structure, and relaxing or resizing it with learned potentials"}, "values": {"unscreened_plasma_energy_of_free_electrons_eV": 6.03, "least_unscreened_plasma_energy_over_polarisations_eV": 5.77, "polarisation_of_plasmon_and_onset": "none, as they are those of the mean ε", "lowest_plasmon_eV": 13.86, "interband_onset_eV": null, "reflectance_percent": {"450 nm": 85, "550 nm": 84, "633 nm": 84, "650 nm": 83}, "permittivity_at_633_nm": {"ε1": -37, "ε2": 26}, "interband_ε2": {"0.5 eV": 193, "0.75 eV": 139, "1 eV": 84, "1.25 eV": 62, "1.5 eV": 42, "2 eV": 24, "3 eV": 7.5, "5 eV": 1.7}, "plasmonic_quality_−ε1/ε2_at_633_nm": 1.4, "colour_CIELAB": {"L*": 93, "a*": 0, "b*": -1, "C*": 1}, "sunlight_absorbed_by_an_opaque_piece_percent": 15, "daylight_through_a_10_nm_film_percent": 12, "width_of_hyperbolic_range_eV": 0.0, "absorption_of_a_small_sphere_in_water_um2_per_um3": {"400 to 700 nm": 5.2, "700 to 1350 nm": 1.5}, "mean_interband_ε2_from_800_to_2500_nm": 97}, "ground_state": {"method": "r²SCAN", "program": "dft", "energy_above_hull_meV_per_atom": 56, "magnetic_order": "none"}, "notes_on_the_results": {"notes": ["The free electrons' plasma energy is 6.03 eV (6.2 across c and 5.8 along c). With the transitions between bands, the lowest plasmon lies at 13.86 eV, where the mean ε₁ rises through zero and ε₂, with the free electrons' part, is 0.05.", "The mean ε₂ of the transitions between bands is already over 1 at 0.3 eV, the lowest energy that is looked at, so no onset is given. A clear window, in which it stays under 1 just above the plasmon, is looked for only where the plasmon lies under 5 eV.", "At 633 nm, depending on the polarisation, it reflects 86% across c and 79% along c, a contrast of 7 points.", "The absorption of a small sphere of it in water has no strong, clear peak between 0.5 and 5 eV, but rises to 68 μm² per μm³ by 5 eV. The sphere's plasmon needs ε₁ near −3.5 and a small ε₂."]}, "run_times": {"this_property": ["r²SCAN single point with independent-particle optics (14 atoms, 256 k-points, 121 bands, k·p interpolation between the k-points): 76 s on 4 vCPUs (AMD EPYC)."]}}